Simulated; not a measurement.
{"formula": "La2NiS", "space_group": "Cmcm", "property": "orbital make-up of the electronic states", "method": {"name": "r²SCAN, with Löwdin's projections of the states", "program": "our DFT code", "known_error": "In our tests on 61 crystals, our DFT code and VASP agreed within 0.05 eV on a centre and 1 point on a share nine times in ten, but another choice of orbitals often changes a share by 10 to 60% of itself, and typically moves a centre by 0.1 eV, or by 0.3 for an early metal's d and 0.7 for a metal's p."}, "notes": ["Our DFT code projects the states on free atoms' orbitals, made orthogonal by Löwdin's method, and our own script averages over energy, so counts and shares are approximate.", "A shell's centre is the mean energy of the middle 80% of its filled states, over all its element's atoms, and its marks are the means around their 10% and 90% points. Its count includes its share of the bonds, so a formally empty shell has one too.", "Energies are from the Fermi level, and states are counted down to −12 eV, or −17 for La 5d and S 3p. A shell may have gaps between its marks, so its centre is a mean and needn't be a level. Weight in a distant band can pull a mark far out, and the centre too.", "Densities of states are of both spins, and are converged to about 5%, except beside narrow peaks and in dips. Those at the Fermi level are averaged over about 0.1 eV, so beside a steep edge they take in its tail.", "The rest of the states lies in shells that aren't named, such as most elements' outer s, or in no orbital, as between the atoms. Most metals' empty p shells aren't projected on, so their neighbours' counts and shares take in part of that weight.", "The d shell of La is wide enough to take in part of the neighbours' states, so its weight in the filled states and at the Fermi level can be too high.", "The f shell of La is empty in the free atom, so its count is mixed in from other states, and its weight in the filled states and at the Fermi level depends much on the projection."], "values": {"filled_shells": {"La 5d": {"electrons_per_atom": 2.2, "centre_eV": -2.44, "lower_mark_eV": -6.7, "upper_mark_eV": -0.3}, "La 4f": {"electrons_per_atom": 0.2, "centre_eV": -2.08, "lower_mark_eV": -4.7, "upper_mark_eV": -0.2}, "Ni 3d": {"electrons_per_atom": 8.9, "centre_eV": -1.74, "lower_mark_eV": -2.4, "upper_mark_eV": -1.0}, "S 3p": {"electrons_per_atom": 4.5, "centre_eV": -4.62, "lower_mark_eV": -5.4, "upper_mark_eV": -3.9}}, "states_at_the_fermi_level_per_eV_per_atom": 0.73, "mean_states_per_eV_per_atom_in_ranges_from_the_fermi_level": {"−1.5 to 0 eV": 0.95, "−0.3 to 0 eV": 0.6, "0 to 0.3 eV": 0.82, "0 to 1.5 eV": 1.0}, "shares_at_the_fermi_level_percent": {"La 5d": 63, "Ni 3d": 12, "La 4f": 8, "S 3p": 2, "the rest": 15}, "states_at_the_fermi_level_per_eV_per_atom_of_its_element": {"La 5d": 0.93, "La 4f": 0.12, "Ni 3d": 0.34, "S 3p": 0.061}}, "structure": {"cell": {"a": 3.999, "b": 23.523, "c": 4.216}, "sites": [["La", "4c", 0, 0.0631, 0.25], ["La", "4c", 0, 0.3134, 0.25], ["Ni", "4c", 0, 0.4675, 0.25], ["S", "4c", 0, 0.1889, 0.25]], "relaxed_in": "r²SCAN", "starting_structure": "a calculated one from the Alexandria database"}, "ground_state": {"method": "r²SCAN", "program": "our DFT code", "energy_above_hull_meV_per_atom": 48, "magnetic_order": "none"}, "notes_on_the_results": {"notes": ["Within 1.5 eV of the Fermi level the density of states, per eV and atom and averaged over about 0.1 eV, is highest (2.09) at the lower end of that range. Within 1.5 eV of the Fermi level it is lowest (0.48) at −0.75 eV."]}, "run_times": {"this_property": ["Our DFT code, r²SCAN single point with density of states (8 atoms, 9×9×9 k-mesh, 4,624-point k-mesh for the density of states): 52 s on 16 vCPUs (AMD EPYC)."]}}